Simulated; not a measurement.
{"formula": "BaRu2Al9", "space_group": "P6/mmm", "property": "barrier to an atom's migration", "of": {"atom": "Ba", "mechanism": "vacancy", "path": "the easiest"}, "method": {"name": "r²SCAN in a supercell, on paths from nudged elastic bands in the learned potential PET-MAD", "program": "The DFT code, with UPET 0.3.1 and ASE 3.30 for the paths", "known_error": ""}, "notes": ["The barrier is the least energy, above the lowest form of one isolated vacancy, at which the hops that were found join into an endless path. The energy to make the vacancy, its binding to other defects, and zero-point motion are left out.", "The supercell has 72 atoms and repeats every 11.5 Å, with the crystal's lattice held. The vacancy is neutral, since the crystal is a metal.", "The potential's own figures and the size corrections come from structures that the learned potential PET-MAD relaxed and DFT didn't. The potential was trained on r²SCAN.", "Each energy has its own size correction, for the strain between the defect and its periodic copies, which the potential finds in a cell of 288 atoms.", "The search follows a limited number of forms and hops, and can miss a lower path.", "Fixed settings of the search for hops, unless a run says otherwise: BFGS relaxes the defect's forms to 0.015 eV/Å or for 150 steps, whichever comes first. Each hop is first relaxed halfway along, in up to 5 of the roomiest ways past the atoms in between. Only hops that may bear on a barrier, and a few more, get a band, by one of those ways. Another way gets one only if its middle lies below that band's top, so a lower way can be missed. A band starts with 5 to 9 images between its ends, and has springs of 1 eV/Å² and the improved tangent. FIRE moves it to 0.3 eV/Å or for 25 steps, and then, with its top image climbing and looser limits for the others, to 0.04 eV/Å or for 80 steps. A band that passes a resting place is split there. A top image that hasn't settled is then moved on its own, by BFGS. A hop is given up if its ends relax to other places, if over 0.12 eV/Å is left on its top image, or if an atom jumps over 2.2 Å between images. In a larger cell BFGS relaxes each form and saddle to 0.01 eV/Å or for 110 steps, with a saddle kept from moving along its unstable mode, or along its band if none is found. It counts as lost there if its fastest atom's distance to one of its 4 nearest neighbours changes by over 0.3 Å. Any band still running 120 minutes into the search is stopped, and so is any relaxation at 180 minutes.", "Fixed settings of the denser bands in PET-MAD: up to 12 hops that still have no saddle, and may decide the easiest path or the barrier that was asked for, get such bands from two starts, and keep the lower. Those have 7 to 35 images between their ends, whatever number the run has set, and springs of 5 eV/Å². FIRE moves them whole for up to 250 steps, and only then do their top images climb, by BFGS. They are given up 220 minutes into the search, and in this potential the search's other two limits on time are 180 minutes longer than usual.", "Fixed settings of DFT's correction of a hop: it takes up to 10 quasi-Newton steps, which start from the potential's force constants and move no atom over 0.2 Å. They end once the next is predicted to change the energy by under 0.02 eV, or 0.06 after the last that is allowed, and that change is added. A saddle whose first forces reach 0.15 eV/Å (rms) is also tested by a step off it, if any step is left."], "caution": "Some of these results are doubtful; see the notes after them.", "structure": {"cell": {"a": 8.163, "c": 4.018}, "sites": [["Ba", "1a", 0, 0, 0], ["Ru", "2c", "1/3", "2/3", 0], ["Al", "3f", 0.5, 0, 0], ["Al", "6m", 0.2144, 0.4288, 0.5]], "relaxed_in": "r²SCAN", "starting_structure": "a calculated one from the Alexandria database"}, "values": {"barrier_eV": 1.8, "path_crosses_the_crystal": "along c", "hops_calculated_in_DFT": [{"between": "two Ba sites", "length_Å": 4.02, "direction": "along c", "saddle_above_the_lowest_form_eV": 1.8}], "neighbours_of_the_moving_atom": {"at_the_limiting_saddle": "6 Al at 3.28 Å", "nearest_other_atom_there": "Al at 4.48 Å", "nearest_Al_there_had_they_not_moved": "3.03 Å", "nearest_Al_when_it_is_on_its_lattice_site": "18 at 3.64 to 4.08 Å"}, "size_correction_in_the_barrier_eV": -0.04, "by_the_learned_potential_alone": {"barrier_eV": 2.32, "energies_along_the_limiting_hop_without_size_correction_eV": [0.0, 0.12, 0.71, 1.74, 2.36, 1.87, 0.82, 0.14, 0.0], "limiting_hop_bows_by_Å": 0.0}}, "ground_state": {"method": "r²SCAN", "program": "dft", "energy_above_hull_meV_per_atom": 36, "magnetic_order": "none"}, "notes_on_the_results": {"notes": ["For the vacancy, DFT's energy is that of a structure which the potential relaxed and DFT didn't, since DFT's forces on it were already small. Only hops between Ba's own sites were tried, though in an alloy a path through another element's may be lower.", "On the potential's vacancy and saddle, r²SCAN found forces of 0.09 eV/Å (rms). Relaxing the saddle in r²SCAN moved atoms by up to 0.14 Å. That took 2 steps for the saddle.", "No barrier is given for all three directions, since Ba's sites don't join up in all three directions by hops of up to 6.3 Å, the longest that the search follows.", "In the supercell the potential has 2.36 eV for the saddle that limits its own easiest path, and on the same structures, with no atom moved, a second potential, PET-OMat, has 2.02 eV."]}, "run_times": {"this_property": ["The learned potential PET-MAD, relaxations and nudged elastic bands for a vacancy's hops, then single points of the smaller cell in PET-OMat (71 atoms, at least 1 path, minima and saddles relaxed again with 287 atoms): 8.0 min on 16 vCPUs (AMD EPYC).", "The learned potential PET-MAD, finite-difference Hessian to precondition DFT's steps, 2 runs (71 atoms): 49 to 56 s each on 4 vCPUs (Intel Xeon).", "r²SCAN single point, 4 runs (71 atoms, 50 k-points): 24 to 53 s each on 16 vCPUs, summing to 2.4 min.", "Together these used 2.9 vCPU-hours."]}}